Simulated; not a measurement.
{"formula": "Y3MgIr2PtZn2", "space_group": "Amm2", "property": "optical response and colour of a metal", "method": {"name": "r²SCAN", "program": "dft", "known_error": "In our tests on 21 metals, its reflectance near 633 nm missed the measured one by 4 percentage points in the median, but by 19 to 28 in copper, TiN and AuAl₂, and in an earlier test by 38 in VN."}, "notes": ["The spectrum is that of independent particles, without local fields or spin–orbit coupling. The free electrons' damping isn't calculated, but taken as 0.1 eV. The transitions between bands are smeared by 0.1 eV, and their lifetimes, which would smooth peaks and dips, are left out.", "A reflectance is a flat surface's at normal incidence, and the colour is that of its mirror reflection in daylight. They and ε are means over polarisations. The film is free-standing and has that mean ε, and the sunlight is AM1.5G. The sphere is far smaller than the wavelength, and a value for a range is a mean over photon energy. The dip is the lowest clear local minimum from 390 to 750 nm, and its place is only rough.", "The lowest plasmon is taken as the first energy at which ε₁ rises through zero with an ε₂ under 2, or under 5 if that zero is sharp. The strongest peak of energy loss can lie far higher. Over 8 eV ε₁ often grazes zero, so the plasmon can be many eV wide, and another zero could have counted. Its energy hasn't been tested against measurement."], "structure": {"cell": {"a": 3.921, "b": 12.486, "c": 7.193}, "sites": [["Y", "2a", 0, 0, 0], ["Y", "4d", 0, 0.2106, 0.3958], ["Mg", "2b", 0.5, 0, 0.358], ["Ir", "4e", 0.5, 0.1659, 0.1013], ["Pt", "2a", 0, 0, 0.6064], ["Zn", "4e", 0.5, 0.1278, 0.7213]], "relaxed_in": "r²SCAN", "starting_structure": "a calculated one from the Open Quantum Materials Database"}, "values": {"unscreened_plasma_energy_of_free_electrons_eV": 3.5, "least_unscreened_plasma_energy_over_polarisations_eV": 3.04, "polarisation_of_plasmon_and_onset": "along a", "lowest_plasmon_eV": 13.24, "interband_onset_eV": null, "reflectance_percent": {"450 nm": 53, "550 nm": 54, "633 nm": 61, "650 nm": 62}, "permittivity_at_633_nm": {"ε1": -6.4, "ε2": 19}, "dip_in_reflectance": {"wavelength_nm": 490, "reflectance_percent": 52}, "interband_ε2": {"0.5 eV": 59, "0.75 eV": 46, "1 eV": 39, "1.25 eV": 36, "1.5 eV": 35, "2 eV": 18, "3 eV": 15, "5 eV": 6.8}, "plasmonic_quality_−ε1/ε2_at_633_nm": 0.33, "colour_CIELAB": {"L*": 79, "a*": 5, "b*": 2, "C*": 5}, "sunlight_absorbed_by_an_opaque_piece_percent": 39, "daylight_through_a_10_nm_film_percent": 26, "width_of_hyperbolic_range_eV": 0.0, "absorption_of_a_small_sphere_in_water_um2_per_um3": {"400 to 700 nm": 16, "700 to 1350 nm": 4.3}, "mean_interband_ε2_from_800_to_2500_nm": 42}, "ground_state": {"method": "r²SCAN", "program": "dft", "energy_above_hull_meV_per_atom": 8, "magnetic_order": "none"}, "notes_on_the_results": {"notes": ["The free electrons' plasma energy is 3.50 eV (4.2 along a, 3.0 along b and 3.2 along c). The plasmon is given for light polarised along a, where the crystal conducts best. That polarisation's ε₁ first rises through zero at 1.25 eV, but with an ε₂ of 20 that is too damped to count as a plasmon. The lowest zero that is sharp, or has little loss, is the plasmon at 13.24 eV.", "For light polarised along a, the ε₂ of the transitions between bands is already over 1 at 0.3 eV, the lowest energy that is looked at, so no onset is given. A clear window, in which it stays under 1 just above the plasmon, is looked for only where the plasmon lies under 5 eV.", "At 633 nm, by axis, ε is 0.50 + 22i along a, −11 + 18i along b and −8.4 + 19i along c. Depending on the polarisation, it reflects 55% along a, 67% along b and 63% along c, a contrast of 12 points.", "The absorption of a small sphere of it in water has no strong, clear peak between 0.5 and 5 eV, but rises to 78 μm² per μm³ by 5 eV. The sphere's plasmon needs ε₁ near −3.5 and a small ε₂.", "From 0.56 eV to 2.05 eV, ε₁ is negative for one polarisation and positive for another, and that is the widest of several such stretches. But to count as hyperbolic it has to be larger in size than ε₂ in both, and no such range is 0.05 eV wide. Within that stretch it comes nearest at 1.44 eV, where ε is 5.6 + 23i along a, −7.4 + 49i along b and −9.5 + 38i along c."]}, "run_times": {"this_property": ["r²SCAN single point with independent-particle optics (9 atoms, 360 k-points, 180-point k-mesh for the optics, 144 bands, k·p interpolation between the k-points): 2.3 min on 4 vCPUs (AMD EPYC)."]}}